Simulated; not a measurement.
{"material": "amorphous SiO₂/largely crystalline HfO₂ with an oxide layer of 75% Ga and 25% Nd", "family": "dipole layers between amorphous silica and largely crystalline hafnia", "design": {"dopant": "Ga", "codopant": "Nd", "share": 25}, "added_cations_1e14_per_cm2": {"Ga": 5.44, "Nd": 1.81}, "method": "Learned potentials made this structure. NEP89 quenched the two films, and PET-MAD relaxed them, and then, with every mass set to 25 u, melted the middle of the stack at 5000 K, held it at 3200 K for 4.5 ps, cooled it to 1400 K in 9 ps and then to 100 K, and relaxed it. r²SCAN in our DFT code at 500 eV (PAW, Γ point, dipole correction) then relaxed it for up to 12 steps, towards 0.12 eV/Å. Atoms tagged 0 stayed where the potentials put them, and those tagged 2 moved as one body. The undoped stacks' and crystalline oxides' values were calculated beforehand in our DFT code, with the same PAW files. A threshold shift is the vacuum step of a blank, which is the same stack with a layer of HfO₂, less this stack's. The learned potential is poor for open 4f shells, so it melted La in place of Nd, and only the DFT relaxation tells the two apart. There Nd is trivalent, with its 4f electrons held in the core, so their levels are left out of the gap.", "check_against_measurements": "This method missed its check: for six elements, differences between mean shifts were 0.32 V off, where 0.25 was allowed and predicting no change gives 0.44. That supports a large change's direction, and not its size. The other quantities are unchecked. No measured shift was compared for Ga. No measured shift was compared for Nd.", "limits": "There is no silicon channel, gate metal or fixed charge, and the layer was put at the interface by hand. The potentials have no explicit long-range electrostatics. PET-MAD's energies favour large dipoles more than r²SCAN's do, so it probably exaggerates differences between layers. The slab's free faces can set its gap. The melt's height is fixed by an assumed volume for each oxide, which the added thickness mostly repeats.", "note": "This is one small glass. Its step scatters from glass to glass by 0.6 to 1.2 V, depending on the layer, so only the mean of many is a prediction. A state's shares are as our DFT code divides it among the atoms, and another division would give other shares.", "caution": "Some of these results are doubtful; see the notes after them.", "zero_of_the_shifts": "The blank only adds HfO₂ to HfO₂, which should shift nothing, yet its vacuum step lies 0.26 ± 0.05 V from that of the stack with no layer, for an unknown cause. So the zero of these shifts is unsure by about that much, and those from the blank were mostly more negative than the measured ones. This layer's mean shift is negative from the blank and positive from the stack with no layer, so the calculation doesn't show which way it moves a threshold.", "threshold_shift_of_all_cells_V": {"mean": -0.177, "standard_error": 0.075, "cells": 128, "mean_from_the_stack_with_no_layer": 0.088}, "r2SCAN": {"vacuum_step_hafnia_less_silica_eV": -0.938, "slab_gap_eV": 3.882, "highest_filled_state_shares": {"O": 0.94, "Si": 0.0, "Hf": 0.05, "Ga": 0.02, "Nd": 0.0}, "lowest_empty_state_shares": {"O": 0.51, "Si": 0.02, "Hf": 0.27, "Ga": 0.19, "Nd": 0.01}, "threshold_shift_V": -0.078, "largest_force_left_eV_per_angstrom": 0.539, "dopants": {"Ga": {"effective_coordination_number": 4.47, "oxygen_bond_angstrom": 1.898, "share_of_its_oxygens_on_Si": 0.44, "share_of_its_oxygens_on_Hf": 0.64}, "Nd": {"effective_coordination_number": 5.7, "oxygen_bond_angstrom": 2.423, "share_of_its_oxygens_on_Si": 0.73, "share_of_its_oxygens_on_Hf": 0.27}}, "Si_O_Si_bridges": 39, "oxygens_on_one_Si": 18, "O_O_bonds": 0}, "structure_from_the_learned_potentials": {"cell_angstrom": [10.5, 10.5, 29.0], "elements": "O Si O O O Si Si Si Si O O Si O O O O Si O O O O O O Si O Si O O O O O Si O O O O Si O O Si O O Si O Si Si O O O Si Si Si Si O Si Si O Si O O O Si Si O O O O O O O O O O Hf O O O Hf Hf Hf O O O Hf O O O O Hf Hf Hf Hf O Hf Hf O O O O O Hf Hf O O O Hf Hf Hf O O O O O O O Hf O O O O O O O Hf O O Hf Hf Hf O O Hf O O O O Hf O O O O O O Hf Ga O Nd Ga O O O O O Ga O Ga Ga Nd O Ga O O O O", "tags": "10011101111111000001100011010111011110101011100001010001110100000111000122221112212121111111212211222121222122221112111221121212211122112211221211111111111111111111", "positions_angstrom": [[4.9, 1.173, 11.559], [4.524, 10.298, 5.916], [1.972, 4.996, 6.462], [3.105, 10.136, 10.059], [1.665, 5.156, 10.644], [2.689, 1.519, 14.706], [3.104, 3.962, 7.032], [9.846, 7.691, 15.222], [5.44, 10.161, 11.326], [1.015, 8.646, 10.112], [8.883, 7.047, 14.058], [1.861, 9.671, 11.029], [3.818, 0.508, 15.194], [7.565, 2.873, 10.357], [4.598, 0.019, 7.554], [3.506, 0.895, 5.253], [0.924, 6.164, 6.927], [7.426, 4.479, 6.309], [9.435, 8.549, 8.626], [0.069, 5.445, 12.843], [7.04, 10.24, 11.771], [1.912, 10.171, 6.858], [0.801, 6.593, 8.496], [9.848, 1.529, 6.26], [9.33, 9.532, 12.464], [5.85, 5.315, 16.421], [3.828, 8.836, 5.692], [8.986, 1.558, 12.103], [4.62, 3.964, 6.365], [9.907, 3.851, 10.965], [4.207, 5.591, 10.827], [10.497, 7.613, 9.459], [3.237, 8.404, 8.211], [7.103, 5.037, 15.477], [5.217, 3.742, 12.329], [0.488, 6.856, 18.462], [4.144, 2.533, 12.01], [7.57, 10.186, 7.509], [8.0, 3.853, 12.778], [2.565, 8.672, 6.736], [1.03, 0.42, 11.607], [9.697, 3.078, 6.667], [8.647, 3.026, 11.569], [5.799, 6.364, 12.852], [5.562, 5.242, 11.712], [2.15, 1.126, 6.136], [9.974, 0.565, 7.573], [9.91, 5.659, 6.543], [6.497, 2.114, 6.896], [3.1, 4.597, 10.129], [7.138, 0.727, 6.326], [8.627, 0.112, 11.494], [8.919, 4.444, 7.015], [8.658, 4.427, 8.634], [4.135, 9.626, 8.839], [7.316, 4.253, 9.546], [5.47, 9.583, 9.779], [0.162, 5.264, 11.238], [6.092, 4.233, 8.511], [2.034, 8.866, 12.511], [2.488, 2.455, 7.032], [8.942, 10.105, 8.392], [6.124, 3.7, 6.968], [1.508, 7.546, 6.253], [8.492, 1.073, 5.481], [6.851, 5.321, 10.682], [8.793, 0.157, 9.896], [9.91, 6.573, 10.578], [3.309, 4.565, 8.497], [6.03, 0.002, 5.38], [0.724, 1.404, 5.403], [3.282, 3.1, 10.746], [3.679, 2.72, 21.929], [5.429, 3.836, 22.21], [0.182, 5.246, 21.729], [5.422, 5.207, 23.679], [6.27, 6.187, 17.74], [7.2, 0.058, 19.579], [7.13, 5.238, 19.583], [7.182, 1.253, 23.32], [7.18, 10.496, 21.738], [8.858, 4.094, 20.194], [1.928, 10.457, 23.692], [3.637, 0.3, 19.611], [7.176, 7.97, 21.921], [5.483, 1.276, 19.936], [1.993, 9.482, 20.029], [2.67, 5.106, 14.167], [5.599, 2.598, 18.374], [2.043, 6.847, 17.216], [10.479, 5.178, 19.595], [1.898, 2.89, 18.082], [3.667, 5.247, 21.729], [8.881, 2.367, 17.762], [8.933, 3.835, 22.213], [8.926, 5.21, 23.68], [2.289, 4.874, 17.094], [8.728, 6.45, 19.435], [8.934, 10.457, 23.69], [5.43, 10.458, 23.693], [5.427, 9.088, 22.22], [5.35, 7.922, 18.672], [3.676, 10.496, 21.736], [7.179, 8.866, 18.369], [0.182, 2.72, 21.931], [3.673, 6.498, 23.314], [1.93, 3.837, 22.217], [0.376, 0.181, 19.517], [0.181, 10.498, 21.732], [0.175, 7.972, 21.924], [5.433, 2.4, 23.74], [1.922, 7.65, 23.744], [9.06, 1.301, 16.149], [9.056, 9.326, 20.083], [5.251, 4.054, 19.877], [3.681, 1.251, 23.32], [2.05, 4.419, 19.82], [10.491, 9.535, 17.782], [7.351, 3.768, 18.132], [1.932, 2.4, 23.747], [5.427, 7.648, 23.742], [5.558, 6.568, 20.125], [5.431, 8.632, 15.135], [7.174, 6.5, 23.309], [0.704, 1.352, 17.613], [7.172, 5.246, 21.725], [8.557, 5.017, 14.2], [8.927, 9.088, 22.216], [0.181, 1.249, 23.32], [5.371, 9.308, 20.149], [3.5, 6.816, 18.628], [9.139, 8.12, 18.381], [7.183, 2.721, 21.926], [8.923, 7.65, 23.741], [10.456, 3.766, 18.184], [4.204, 9.573, 17.953], [1.925, 9.088, 22.217], [3.675, 7.971, 21.93], [3.715, 1.904, 18.146], [1.892, 1.563, 19.791], [1.926, 5.208, 23.691], [8.931, 2.401, 23.747], [4.578, 5.987, 15.658], [0.175, 6.502, 23.314], [4.124, 9.502, 16.105], [5.05, 3.872, 16.746], [3.636, 7.422, 13.729], [0.024, 0.223, 16.179], [1.217, 0.747, 14.604], [8.854, 7.707, 16.472], [9.033, 1.239, 19.409], [0.652, 6.726, 15.452], [2.774, 8.219, 15.94], [0.91, 5.071, 14.45], [10.332, 9.22, 14.891], [3.463, 4.374, 15.699], [3.854, 5.45, 19.873], [6.96, 8.446, 13.539], [6.989, 1.24, 17.906], [0.546, 10.028, 13.21], [2.492, 2.73, 15.805], [10.008, 4.183, 15.163], [4.926, 9.046, 12.356], [3.201, 2.217, 13.308]]}, "structure_after_r2SCAN": {"cell_angstrom": [10.5, 10.5, 29.0], "elements": "O Si O O O Si Si Si Si O O Si O O O O Si O O O O O O Si O Si O O O O O Si O O O O Si O O Si O O Si O Si Si O O O Si Si Si Si O Si Si O Si O O O Si Si O O O O O O O O O O Hf O O O Hf Hf Hf O O O Hf O O O O Hf Hf Hf Hf O Hf Hf O O O O O Hf Hf O O O Hf Hf Hf O O O O O O O Hf O O O O O O O Hf O O Hf Hf Hf O O Hf O O O O Hf O O O O O O Hf Ga O Nd Ga O O O O O Ga O Ga Ga Nd O Ga O O O O", "tags": "10011101111111000001100011010111011110101011100001010001110100000111000122221112212121111111212211222121222122221112111221121212211122112211221211111111111111111111", "positions_angstrom": [[5.169, 1.236, 11.424], [4.524, 10.298, 5.916], [1.972, 4.996, 6.462], [3.106, 10.271, 9.945], [1.763, 5.123, 10.61], [3.136, 1.726, 14.554], [3.104, 3.962, 7.032], [10.383, 7.868, 14.985], [5.582, 10.174, 11.321], [1.038, 8.731, 10.031], [9.401, 7.236, 13.84], [1.89, 9.786, 10.908], [4.39, 0.86, 15.004], [7.566, 2.989, 10.437], [4.598, 0.019, 7.554], [3.506, 0.895, 5.253], [0.924, 6.164, 6.927], [7.426, 4.479, 6.309], [9.435, 8.549, 8.626], [0.322, 5.322, 12.831], [7.184, 10.123, 11.716], [1.912, 10.171, 6.858], [0.801, 6.593, 8.496], [9.848, 1.529, 6.26], [9.508, 9.61, 12.413], [6.237, 5.873, 16.08], [3.828, 8.836, 5.692], [8.978, 1.613, 12.108], [4.62, 3.964, 6.365], [9.985, 3.858, 10.909], [4.273, 5.669, 10.728], [10.528, 7.64, 9.46], [3.237, 8.404, 8.211], [7.348, 5.913, 14.932], [5.436, 3.86, 12.193], [1.204, 7.2, 18.171], [4.424, 2.611, 11.847], [7.57, 10.186, 7.509], [8.252, 4.005, 12.84], [2.565, 8.672, 6.736], [1.098, 0.563, 11.49], [9.697, 3.078, 6.667], [8.713, 3.103, 11.59], [5.769, 6.559, 12.702], [5.629, 5.393, 11.612], [2.15, 1.126, 6.136], [9.974, 0.565, 7.573], [9.91, 5.659, 6.543], [6.497, 2.114, 6.896], [3.201, 4.616, 10.096], [7.138, 0.727, 6.326], [8.728, 0.15, 11.475], [8.919, 4.444, 7.015], [8.658, 4.427, 8.634], [4.135, 9.626, 8.839], [7.323, 4.313, 9.541], [5.445, 9.504, 9.812], [0.281, 5.237, 11.205], [6.092, 4.233, 8.511], [2.146, 8.991, 12.365], [2.488, 2.455, 7.032], [8.942, 10.105, 8.392], [6.124, 3.7, 6.968], [1.508, 7.546, 6.253], [8.492, 1.073, 5.481], [6.931, 5.481, 10.602], [8.85, 0.226, 9.871], [10.034, 6.597, 10.636], [3.309, 4.565, 8.497], [6.03, 0.002, 5.38], [0.724, 1.404, 5.403], [3.518, 3.118, 10.611], [4.388, 3.147, 21.632], [6.138, 4.264, 21.913], [0.891, 5.674, 21.431], [6.131, 5.635, 23.382], [6.824, 6.575, 17.419], [7.9, 0.49, 19.269], [7.824, 5.638, 19.268], [7.89, 1.681, 23.023], [7.888, 10.924, 21.441], [9.523, 4.5, 19.896], [2.636, 10.884, 23.395], [4.336, 0.721, 19.33], [7.885, 8.398, 21.624], [6.195, 1.722, 19.615], [2.688, 9.89, 19.748], [3.084, 5.244, 13.922], [6.283, 3.017, 18.028], [2.774, 7.167, 16.938], [11.177, 5.572, 19.32], [2.537, 3.237, 17.869], [4.376, 5.675, 21.432], [9.578, 2.77, 17.444], [9.641, 4.262, 21.916], [9.634, 5.637, 23.383], [2.874, 5.16, 16.847], [9.42, 6.854, 19.198], [9.643, 10.885, 23.393], [6.138, 10.885, 23.396], [6.135, 9.515, 21.923], [6.058, 8.368, 18.354], [4.385, 10.923, 21.439], [7.894, 9.278, 18.055], [0.89, 3.148, 21.634], [4.381, 6.926, 23.017], [2.638, 4.265, 21.92], [1.049, 0.56, 19.252], [0.889, 10.925, 21.435], [0.884, 8.399, 21.627], [6.142, 2.828, 23.442], [2.63, 8.078, 23.446], [9.698, 1.626, 15.878], [9.764, 9.727, 19.798], [5.947, 4.478, 19.547], [4.389, 1.678, 23.023], [2.749, 4.818, 19.57], [11.181, 9.86, 17.517], [8.035, 4.195, 17.778], [2.64, 2.827, 23.45], [6.136, 8.075, 23.445], [6.27, 7.008, 19.816], [6.093, 8.878, 15.205], [7.883, 6.928, 23.012], [1.307, 1.71, 17.406], [7.88, 5.674, 21.427], [9.023, 5.225, 14.126], [9.636, 9.516, 21.919], [0.89, 1.676, 23.023], [6.09, 9.741, 19.845], [4.174, 7.225, 18.36], [9.82, 8.471, 18.12], [7.892, 3.149, 21.629], [9.631, 8.078, 23.444], [11.14, 4.116, 17.976], [4.822, 9.955, 17.706], [2.634, 9.516, 21.92], [4.383, 8.398, 21.633], [4.399, 2.31, 17.851], [2.584, 1.952, 19.544], [2.634, 5.636, 23.393], [9.639, 2.828, 23.45], [4.793, 6.455, 15.58], [0.884, 6.93, 23.016], [4.7, 9.833, 15.863], [5.691, 4.294, 16.305], [3.721, 7.664, 13.563], [0.62, 0.516, 15.988], [1.71, 0.895, 14.486], [9.527, 7.74, 16.315], [9.702, 1.646, 19.116], [1.294, 7.001, 15.059], [3.257, 8.663, 15.674], [1.352, 5.18, 14.418], [10.732, 9.439, 14.75], [3.986, 4.602, 15.429], [4.582, 5.887, 19.594], [7.232, 8.324, 13.435], [7.666, 1.657, 17.59], [0.747, 10.206, 13.108], [2.963, 2.988, 15.599], [10.384, 4.477, 15.286], [5.025, 9.202, 12.456], [3.447, 2.35, 13.098]]}, "notes_on_the_results": {"known_limit": "Where our DFT code holds a lanthanide's 4f shell in the core, it uses pslibrary's PAW files with an added f projector. That projector was set by agreement with VASP, so a repeat in VASP isn't wholly independent. "}, "run_times": ["melt and quench of 2 cells with the learned potential PET-MAD, 64 runs (164 atoms): 2,640 to 5,559 s each on 4 vCPUs (AMD EPYC, Intel Xeon).", "r²SCAN relaxation in our DFT code, 128 runs (164 atoms): 117 to 1,167 s each on 16 vCPUs (AMD EPYC, Intel Xeon).", "HSE06 single point in our DFT code, 4 runs (164 atoms): 481 to 775 s each on 16 vCPUs (AMD EPYC, Intel Xeon)."]}